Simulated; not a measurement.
{"formula": "K2NpTe3", "space_group": "C2/m", "property": "orbital make-up of the electronic states", "method": {"name": "r²SCAN+rVV10, with Löwdin's projections of the states", "program": "our DFT code", "known_error": "In our tests on 61 crystals, our DFT code and VASP agreed within 0.05 eV on a centre and 1 point on a share nine times in ten, but another choice of orbitals often changes a share by 10 to 60% of itself, and typically moves a centre by 0.1 eV, or by 0.3 for an early metal's d and 0.7 for a metal's p."}, "notes": ["Our DFT code projects the states on free atoms' orbitals, made orthogonal by Löwdin's method, and our own script averages over energy, so counts and shares are approximate.", "A shell's centre is the mean energy of the middle 80% of its filled states, over all its element's atoms, and its marks are the means around their 10% and 90% points. Its count includes its share of the bonds, so a formally empty shell has one too.", "Energies are from the valence-band top, and states are counted down to −12 eV, or −17 for K 3p, Np 6d, Te 5s and Te 5p. A shell may have gaps between its marks, so its centre is a mean and needn't be a level. Weight in a distant band can pull a mark far out, and the centre too.", "In reality the 5f states of Np are much changed by spin–orbit coupling and by correlation, which are left out, so their figures are only a rough guide.", "The shares of the highest filled and the lowest empty state are means over any states that are degenerate with them. Those within 0.3 eV can differ, since a flatter band nearby can outweigh that state.", "The rest of the states lies in shells that aren't named, such as most elements' outer s, or in no orbital, as between the atoms. Most metals' empty p shells aren't projected on, so their neighbours' counts and shares take in part of that weight.", "The d shell of Np is wide enough to take in part of the neighbours' states, so its weight in the filled states can be too high.", "These states are calculated without spin–orbit coupling, which would split Te 5p.", "The remaining notes are on the crystal's structure and ground state.", "A partly filled 5f shell has several states in r²SCAN, and a calculation can end in one that is up to 0.1 eV per atom above the lowest, with another gap and another ranking of the magnetic orders.", "The ground state's moments on neptunium are the spins alone, without the orbital moments that spin–orbit coupling brings. The real moments on neptunium, and their order, may be quite different, or they may vanish.", "With moments on an open 5f shell, the gap in r²SCAN+rVV10 was typically one to two thirds of HSE06's in our tests, both without spin–orbit coupling, which may narrow them.", "With spin–orbit coupling a gap in r²SCAN+rVV10 is usually too narrow, so it needn't be nearer the real one than the gap without.", "r²SCAN+rVV10 can choose the wrong magnetic order, or give one to a crystal that really has none."], "values": {"filled_shells": {"K 3p": {"electrons_per_atom": 6.0, "centre_eV": -13.2, "lower_mark_eV": -13.3, "upper_mark_eV": -12.8}, "Np 6d": {"electrons_per_atom": 2.3, "centre_eV": null, "lower_mark_eV": null, "upper_mark_eV": -0.7}, "Np 5f": {"electrons_per_atom": 4.0, "centre_eV": -0.67, "lower_mark_eV": -1.2, "upper_mark_eV": -0.1}, "Te 5s": {"electrons_per_atom": 1.7, "centre_eV": -9.49, "lower_mark_eV": -9.9, "upper_mark_eV": -9.2}, "Te 5p": {"electrons_per_atom": 4.7, "centre_eV": -1.03, "lower_mark_eV": -2.1, "upper_mark_eV": -0.2}}, "shares_within_0.3_eV_of_the_valence_band_top_percent": {"Te 5p": 70, "Np 5f": 26, "Np 6d": 2, "the rest": 2}, "shares_within_0.3_eV_of_the_conduction_band_bottom_percent": {"Np 5f": 79, "Te 5p": 16, "Np 6d": 2, "Te 5s": 1, "the rest": 2}, "shares_of_the_highest_filled_state_percent": {"Te 5p": 76, "Np 5f": 22, "the rest": 2}, "shares_of_the_lowest_empty_state_percent": {"Np 5f": 84, "Te 5p": 10, "Np 6d": 4, "Te 5s": 1, "the rest": 2}}, "structure": {"cell": {"a": 8.027, "b": 13.904, "c": 8.461, "beta": 108.58}, "sites": [["K", "2a", 0, 0, 0], ["K", "2d", 0, 0.5, 0.5], ["K", "4g", 0, 0.3464, 0], ["Np", "4h", 0, 0.168, 0.5], ["Te", "4i", 0.2055, 0, 0.7115], ["Te", "8j", 0.2428, 0.1837, 0.2833]], "relaxed_in": "r²SCAN+rVV10", "starting_structure": "a calculated one from the Alexandria database"}, "ground_state": {"method": "r²SCAN+rVV10", "program": "our DFT code", "energy_above_hull_meV_per_atom": 0, "magnetic_order": "antiferromagnetic"}, "notes_on_the_results": {"notes": ["Part of Np 6d lies far down, among the s bands, which pull its lower mark down to −9.5 eV, and can pull its centre too, which comes out at −2.35 eV, so neither is given as a value.", "The highest energy at which K 3p holds most of the states is −12.82 eV, and the next band begins 2.60 eV above that."]}, "run_times": {"this_property": ["Our DFT code, r²SCAN+rVV10 single point with density of states (12 atoms, 48 k-points, 567-point k-mesh for the density of states, spin-polarised): 10 min on 16 vCPUs (Intel Xeon)."]}}